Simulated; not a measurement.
{"formula": "CsCuO2", "space_group": "Cmcm", "property": "Bader charges", "method": {"name": "r²SCAN, with Bader's analysis of the density", "program": "our DFT code", "known_error": "In our tests on over 100 crystals, our DFT code's and VASP's mean charges of an element differed by 0.01 e in the median, and by about 0.3 e at most, in perchlorates, where our DFT code's match a calculation with all the electrons."}, "notes": ["A Bader charge is not an oxidation state: in a salt it's usually smaller, and in an alloy it also counts how the atoms share the space.", "Our own script averages the atoms' charges, and gives any maximum of the density on a bond between two like atoms of a non-metal or metalloid to those atoms.", "The remaining notes are on the crystal's structure and ground state.", "In our tests on oxides and fluorides of Cu or Ag that is beyond divalent, the gap in r²SCAN was typically 45 to 65% narrower than HSE06's, which may itself be too wide."], "structure": {"cell": {"a": 5.32, "b": 12.168, "c": 5.418}, "sites": [["Cs", "4c", 0, 0.1847, 0.25], ["Cu", "4c", 0, 0.4983, 0.25], ["O", "8f", 0, 0.4002, -0.0032]], "relaxed_in": "r²SCAN", "starting_structure": "a measured one from the Crystallography Open Database"}, "values": {"mean_charges_e": {"Cs": 0.87, "Cu": 1.21, "O": -1.04}, "mean_basin_volumes_Å3": {"Cs": 36.9, "Cu": 12.7, "O": 16.2}}, "ground_state": {"method": "r²SCAN", "program": "our DFT code", "energy_above_hull_meV_per_atom": 0, "magnetic_order": "none"}, "notes_on_the_results": {"notes": ["The basins leave out 6% of the cell, where the density is under 0.001 electrons per bohr³."]}, "run_times": {"this_property": ["Our DFT code, r²SCAN single point with Bader charges (8 atoms, 200 k-points): 9 s on 4 vCPUs (AMD EPYC)."]}}